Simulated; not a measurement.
{"formula": "BaSrAg", "space_group": "C2/m", "property": "Bader charges", "method": {"name": "r²SCAN, with Bader's analysis of the density", "program": "our DFT code", "known_error": "In our tests on over 100 crystals, our DFT code's and VASP's mean charges of an element differed by 0.01 e in the median, and by about 0.3 e at most, in perchlorates, where our DFT code's match a calculation with all the electrons."}, "notes": ["A Bader charge is not an oxidation state: in a salt it's usually smaller, and in an alloy it also counts how the atoms share the space.", "Our own script averages the atoms' charges, and gives any maximum of the density on a bond between two like atoms of a non-metal or metalloid to those atoms.", "Electrons between the atoms, as in an electride, count as an atom's unless the density has a maximum there."], "structure": {"cell": {"a": 15.025, "b": 4.472, "c": 9.712, "beta": 127.26}, "sites": [["Ba", "4i", 0.078, 0, 0.3787], ["Sr", "4i", 0.3212, 0, 0.9153], ["Ag", "4i", 0.3831, 0, 0.318]], "relaxed_in": "r²SCAN", "starting_structure": "a calculated one from the Alexandria database"}, "values": {"mean_charges_e": {"Ba": 0.91, "Sr": 0.73, "Ag": -1.65}, "mean_basin_volumes_Å3": {"Ba": 40.3, "Sr": 40.7, "Ag": 48.9}}, "ground_state": {"method": "r²SCAN", "program": "our DFT code", "energy_above_hull_meV_per_atom": 22, "magnetic_order": "none"}, "run_times": {"this_property": ["Our DFT code, r²SCAN single point with Bader charges (6 atoms, 375 k-points): 35 s on 4 vCPUs (Intel Xeon)."]}}